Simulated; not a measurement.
{"material": "Fm-3m TiC(100) on I4/mmm NbGa₃(001)", "family": "joints between two conductors", "design": {"substrate": "NbGa3", "film": "TiC", "fit": 1}, "method": "One abrupt interface between two stoichiometric slabs in vacuum, at 0 K, with the film strained to the substrate. Indices are on the axes of each space group's standard setting. Each crystal was relaxed beforehand in r²SCAN+rVV10 in VASP. The learned potential PET-MAD ranked its faces and endings, and with D3 chose the arrangement, and but for magnetic metals and some other magnets set the film's thinning and inner displacements and each slab's far face, which DFT holds as they are. r²SCAN+rVV10 in our DFT code (PAW, 480 eV, dipole correction) relaxed up to 6 Å on each side of the interface, and the same atoms of each slab alone, for up to three pairs of endings. The values are those of the pair with the highest work of separation less the cost of its two cuts, which is the potential's less what the bare slabs gain in DFT.", "check_against_measurements": {"summary": "The works were compared with published values for 30 pairs. The 6 pairs of solid elements, whose values rest on estimated surface energies, were 0.27 J/m² off (root mean square), but the 24 of a metal on a carbide, nitride or boride, mostly measured as liquid drops and then raised by 28% (the median by which the solid metals' calculated surface energies exceed their liquids' measured surface tensions), were 1.3 J/m² too high on average, and their differences hardly beat predicting none (1.15 against 1.26 J/m²). The work functions of 41 faces, nearly all of elements, were 0.31 eV off, and 0.11 eV too low on average. Works between other compounds, and the distance, are unchecked. About a fifth of the library was added after this comparison: most of its magnets, ordered alloys and semimetals, every crystal of over 24 atoms, and those with Pr, Nd or a noble gas.", "properties": {"work of separation": {"bar": "missed, with an error in a change of 1.18 J/m², against a bar of 0.45 and 1.44 for predicting no change", "least_change_taken_as_resolved": "1.45 J/m²"}, "contact potential": {"bar": "missed, with an error in a change of 0.41 eV, against a bar of 0.30 and 0.82 for predicting no change", "least_change_taken_as_resolved": "0.45 eV"}}}, "warnings": ["Nothing tests how far the two crystals would react in time, or whether this interface could be grown. Other faces, endings or oxygen contents can give very different values."], "substrate": {"formula": "NbGa3", "space_group": "I4/mmm", "lattice_lengths_A": [3.779, 3.779, 8.69], "face": "(001)", "cells_in_the_ending": 1, "outer_planes_before_relaxing": "NbGa, Ga₂ at 2.2 Å", "on_the_relaxed_bare_face": "each element's outermost atom lies at a depth of 0.0 Å for Ga and 0.5 Å for Nb", "bare_work_function_eV": 4.38}, "film": {"formula": "TiC", "space_group": "Fm-3m", "lattice_lengths_A": [4.326, 4.326, 4.326], "face": "(100)", "cells_in_the_ending": 1, "outer_planes_before_relaxing": "TiC, TiC at 2.2 Å", "on_the_relaxed_bare_face": "each element's outermost atom lies at a depth of 0.0 Å for C and 0.1 Å for Ti", "note": "The lattice lengths are the unstrained crystal's, and the bare levels the strained film's.", "bare_work_function_eV": 4.59}, "fit": "8 cells of TiC(100) on 5 of NbGa₃(001), with [010] along [120], in 71.4 Å² and 156 atoms; the film is strained by −2.3% and −2.3% in the plane and +1.3% along its normal", "values": {"work_of_separation_J_per_m2": 2.13, "shortest_distance_across_A": 2.06, "contact_potential_eV": 0.22}, "standard_errors": {}, "definitions": {"work_of_separation_J_per_m2": "The energy to part the interface into two relaxed slabs, with the film still strained.", "shortest_distance_across_A": "The shortest distance between an atom of the substrate and one of the film.", "contact_potential_eV": "The film's work function less the substrate's, on the bare faces that join."}, "search": ["the learned potential PET-MAD, with D3's dispersion, relaxed 32 placings of 2 pairs of endings, and has a work of separation of 2.95 J/m² for this one", "NbGa₃ ends, before relaxing and in one cell of its face, in NbGa, Ga₂ at 2.2 Å", "TiC ends, before relaxing and in one cell of its face, in TiC, TiC at 2.2 Å"], "other_endings": ["in the same DFT with NbGa₃ ending in Ga₂, NbGa at 2.2 Å, which ranks 0.47 J/m² behind: contact potential −0.06 eV and work of separation 1.65 J/m², with a bare work function of 4.65 eV for NbGa₃ and C–Ga nearest across (its joined cell's furthest atom, of Ga, moved 0.34 Å)"], "bonding": "shortest distance across 2.06 Å (C–Ga, the film's atom first); contacts within 1.17 times their covalent radii and 0.7 Å of both atoms' shortest: C–Ga 1.4 per nm² at 2.06 Å, C–Nb 12.6 per nm² at 2.26–2.61 Å, Ti–Ga 11.2 per nm² at 2.65–3.18 Å, Ti–Nb 11.2 per nm² at 2.71–3.15 Å", "structure": {"cell_A": [[3.779, 7.558, 0.0], [-7.558, 3.779, 0.0], [0.0, 0.0, 38.4]], "symbols": "Ga Ga Nb Ga Ga Ga Nb Ga Ga Ga Nb Ga Ga Ga Nb Ga Ga Ga Nb Ga Ga Ga Nb Ga Ga Ga Nb Ga Ga Ga Nb Ga Ga Ga Nb Ga Ga Ga Nb Ga Ga Ga Nb Ga Ga Ga Nb Ga Ga Ga Nb Ga Ga Ga Nb Ga Ga Ga Nb Ga Ti C Ti C Ti C Ti C Ti C Ti C Ti C Ti C Ti C Ti C Ti C Ti C Ti C Ti C Ti C Ti C Ti C Ti C Ti C Ti C Ti C Ti C Ti C Ti C Ti C Ti C Ti C Ti C Ti C Ti C Ti C Ti C Ti C Ti C Ti C Ti C Ti C Ti C Ti C Ti C Ti C Ti C Ti C Ti C Ti C Ti C Ti C Ti C", "substrate_atoms": 60, "positions_from_the_learned_potential_A": [[-1.89, 7.56, 7.08], [0.0, 5.68, 7.09], [0.0, 7.56, 9.41], [-1.88, 5.67, 9.25], [0.0, 5.67, 11.51], [-1.89, 7.56, 11.51], [-1.89, 5.66, 13.7], [0.0, 7.56, 13.7], [-1.88, 7.52, 15.87], [0.04, 5.68, 15.87], [-3.84, 3.63, 18.03], [-1.96, 5.57, 18.06], [-5.67, 3.78, 7.08], [-3.78, 1.9, 7.09], [-3.78, 3.78, 9.41], [-1.88, 9.45, 9.25], [-3.78, 1.89, 11.51], [-5.67, 3.78, 11.51], [-1.9, 9.45, 13.7], [-3.78, 3.78, 13.71], [-5.71, 3.81, 15.88], [-0.03, 9.44, 15.87], [-3.63, 7.5, 18.02], [-1.99, 9.51, 18.04], [1.89, 3.78, 7.08], [-3.78, 5.68, 7.09], [-3.78, 7.56, 9.41], [-5.66, 5.67, 9.25], [-3.78, 5.67, 11.51], [-5.67, 7.56, 11.51], [-5.67, 5.67, 13.68], [-3.77, 7.55, 13.71], [-5.62, 7.53, 15.89], [-3.81, 5.62, 15.89], [3.64, 7.62, 18.02], [-5.66, 5.67, 18.43], [1.89, 7.56, 7.08], [-3.78, 9.45, 7.09], [-3.78, 11.33, 9.41], [1.9, 5.67, 9.25], [-3.78, 9.45, 11.51], [1.89, 7.56, 11.51], [1.9, 5.67, 13.7], [0.0, 0.01, 13.71], [1.88, 7.59, 15.87], [-3.78, 9.45, 15.86], [0.06, 3.93, 18.02], [1.99, 5.6, 18.06], [-1.89, 3.78, 7.08], [0.0, 1.9, 7.09], [0.0, 3.78, 9.41], [-1.88, 1.89, 9.25], [0.0, 1.89, 11.51], [-1.89, 3.78, 11.51], [-1.88, 1.9, 13.7], [0.01, 3.78, 13.71], [-1.89, 3.78, 15.86], [0.03, 1.94, 15.89], [0.0, 7.56, 18.04], [-1.82, 1.99, 18.05], [0.0, 7.56, 31.21], [-1.88, 8.51, 31.32], [-1.88, 8.51, 29.09], [0.0, 7.56, 29.11], [0.0, 7.56, 26.93], [-1.88, 8.51, 26.94], [-1.88, 8.51, 24.76], [0.0, 7.56, 24.73], [0.0, 7.57, 22.57], [-1.89, 8.52, 22.53], [-1.88, 8.49, 20.48], [0.0, 7.56, 20.3], [-1.89, 3.78, 31.21], [-3.77, 4.73, 31.32], [-3.77, 4.73, 29.09], [-1.89, 3.78, 29.11], [-1.89, 3.78, 26.93], [-3.77, 4.73, 26.94], [-3.78, 4.74, 24.76], [-1.89, 3.78, 24.74], [-1.89, 3.79, 22.69], [-3.75, 4.74, 22.56], [-3.76, 4.83, 20.48], [-1.89, 3.79, 19.72], [0.95, 4.73, 31.21], [-0.94, 5.67, 31.32], [-0.94, 5.67, 29.09], [0.95, 4.73, 29.11], [0.95, 4.73, 26.93], [-0.94, 5.67, 26.94], [-0.94, 5.68, 24.76], [0.94, 4.73, 24.74], [0.93, 4.72, 22.57], [-0.95, 5.66, 22.54], [-0.92, 5.68, 20.48], [0.89, 4.7, 20.28], [-3.77, 9.45, 31.21], [1.89, 6.62, 31.32], [1.89, 6.62, 29.09], [-3.78, 9.45, 29.11], [-3.78, 9.45, 26.93], [1.9, 6.62, 26.94], [1.88, 6.62, 24.76], [-3.77, 9.45, 24.74], [-3.78, 9.45, 22.69], [1.9, 6.6, 22.54], [1.89, 6.64, 20.48], [-3.77, 9.46, 19.72], [-0.94, 0.95, 31.21], [-2.83, 1.89, 31.32], [-2.83, 1.89, 29.09], [-0.94, 0.95, 29.11], [-0.94, 0.95, 26.93], [-2.83, 1.89, 26.94], [-2.83, 1.89, 24.76], [-0.94, 0.94, 24.74], [-0.93, 0.93, 22.57], [-2.82, 1.9, 22.54], [-2.85, 1.89, 20.48], [-0.91, 0.89, 20.28], [-5.66, 5.67, 31.21], [0.0, 2.84, 31.32], [0.0, 2.84, 29.09], [-5.66, 5.67, 29.11], [-5.67, 5.67, 26.93], [0.01, 2.84, 26.94], [0.01, 2.83, 24.76], [-5.66, 5.67, 24.76], [-5.66, 5.67, 22.61], [-0.02, 2.83, 22.56], [-0.01, 2.74, 20.49], [-5.66, 5.67, 20.53], [-2.83, 6.62, 31.21], [-4.72, 7.56, 31.32], [-4.72, 7.56, 29.09], [-2.83, 6.62, 29.11], [-2.83, 6.62, 26.93], [-4.72, 7.56, 26.94], [-4.73, 7.56, 24.76], [-2.83, 6.62, 24.74], [-2.84, 6.64, 22.57], [-4.73, 7.59, 22.55], [-4.82, 7.58, 20.49], [-2.86, 6.68, 20.28], [-4.72, 2.84, 31.21], [-6.61, 3.78, 31.32], [-6.61, 3.78, 29.09], [-4.72, 2.84, 29.11], [-4.72, 2.84, 26.93], [-6.61, 3.78, 26.94], [-6.6, 3.79, 24.76], [-4.71, 2.84, 24.74], [-4.7, 2.85, 22.57], [-6.6, 3.76, 22.56], [-6.51, 3.78, 20.48], [-4.66, 2.87, 20.29]], "relaxed_positions_A": [[-1.89, 7.56, 7.08], [0.0, 5.68, 7.09], [0.0, 7.56, 9.41], [-1.88, 5.67, 9.25], [0.0, 5.67, 11.51], [-1.89, 7.56, 11.51], [-1.89, 5.67, 13.73], [0.0, 7.56, 13.68], [-1.89, 7.53, 15.91], [0.03, 5.67, 15.91], [-3.84, 3.64, 18.1], [-1.95, 5.58, 18.07], [-5.67, 3.78, 7.08], [-3.78, 1.9, 7.09], [-3.78, 3.78, 9.41], [-1.88, 9.45, 9.25], [-3.78, 1.89, 11.51], [-5.67, 3.78, 11.51], [-1.89, 9.45, 13.73], [-3.78, 3.78, 13.68], [-5.7, 3.81, 15.9], [-0.03, 9.45, 15.91], [-3.64, 7.5, 18.1], [-1.98, 9.51, 18.06], [1.89, 3.78, 7.08], [-3.78, 5.68, 7.09], [-3.78, 7.56, 9.41], [-5.66, 5.67, 9.25], [-3.78, 5.67, 11.51], [-5.67, 7.56, 11.51], [-5.67, 5.67, 13.72], [-3.77, 7.55, 13.68], [-5.63, 7.52, 15.9], [-3.81, 5.64, 15.9], [3.65, 7.62, 18.1], [-5.66, 5.67, 18.54], [1.89, 7.56, 7.08], [-3.78, 9.45, 7.09], [-3.78, 11.33, 9.41], [1.9, 5.67, 9.25], [-3.78, 9.45, 11.51], [1.89, 7.56, 11.51], [1.9, 5.67, 13.73], [0.0, 0.01, 13.68], [1.89, 7.59, 15.91], [-3.78, 9.45, 15.85], [0.06, 3.92, 18.1], [1.98, 5.61, 18.07], [-1.89, 3.78, 7.08], [0.0, 1.9, 7.09], [0.0, 3.78, 9.41], [-1.88, 1.89, 9.25], [0.0, 1.89, 11.51], [-1.89, 3.78, 11.51], [-1.89, 1.89, 13.73], [0.01, 3.78, 13.68], [-1.89, 3.78, 15.85], [0.04, 1.92, 15.9], [0.0, 7.56, 18.07], [-1.83, 1.98, 18.06], [0.0, 7.56, 31.27], [-1.88, 8.51, 31.38], [-1.88, 8.51, 29.16], [0.0, 7.56, 29.18], [0.0, 7.56, 26.99], [-1.88, 8.51, 27.0], [-1.87, 8.51, 24.83], [0.0, 7.56, 24.79], [0.0, 7.56, 22.64], [-1.89, 8.51, 22.59], [-1.88, 8.5, 20.5], [0.0, 7.56, 20.33], [-1.88, 3.78, 31.27], [-3.77, 4.73, 31.38], [-3.77, 4.73, 29.16], [-1.88, 3.78, 29.18], [-1.89, 3.78, 26.99], [-3.77, 4.73, 27.0], [-3.78, 4.73, 24.84], [-1.88, 3.78, 24.8], [-1.88, 3.78, 22.75], [-3.75, 4.74, 22.63], [-3.77, 4.82, 20.55], [-1.88, 3.78, 19.82], [0.95, 4.73, 31.27], [-0.94, 5.67, 31.38], [-0.94, 5.67, 29.16], [0.95, 4.73, 29.18], [0.95, 4.73, 26.99], [-0.94, 5.67, 27.0], [-0.94, 5.68, 24.83], [0.94, 4.73, 24.8], [0.93, 4.72, 22.67], [-0.95, 5.67, 22.59], [-0.93, 5.68, 20.51], [0.89, 4.69, 20.32], [-3.77, 9.45, 31.27], [1.9, 6.62, 31.38], [1.9, 6.62, 29.16], [-3.77, 9.45, 29.18], [-3.78, 9.45, 26.99], [1.9, 6.62, 27.0], [1.88, 6.62, 24.83], [-3.77, 9.45, 24.8], [-3.77, 9.45, 22.75], [1.9, 6.61, 22.59], [1.89, 6.63, 20.51], [-3.78, 9.45, 19.82], [-0.94, 0.95, 31.27], [-2.83, 1.89, 31.38], [-2.83, 1.9, 29.16], [-0.94, 0.95, 29.18], [-0.94, 0.95, 26.99], [-2.83, 1.89, 27.0], [-2.83, 1.88, 24.83], [-0.94, 0.94, 24.8], [-0.94, 0.93, 22.67], [-2.82, 1.9, 22.59], [-2.84, 1.89, 20.51], [-0.9, 0.88, 20.32], [-5.66, 5.67, 31.27], [0.01, 2.84, 31.38], [0.01, 2.84, 29.16], [-5.66, 5.67, 29.18], [-5.66, 5.67, 26.99], [0.01, 2.84, 27.0], [0.01, 2.83, 24.84], [-5.66, 5.67, 24.82], [-5.66, 5.67, 22.7], [-0.02, 2.83, 22.63], [0.0, 2.75, 20.55], [-5.66, 5.67, 20.6], [-2.83, 6.62, 31.27], [-4.72, 7.56, 31.38], [-4.72, 7.56, 29.16], [-2.83, 6.62, 29.18], [-2.83, 6.62, 26.99], [-4.72, 7.56, 27.0], [-4.72, 7.56, 24.84], [-2.83, 6.62, 24.8], [-2.83, 6.64, 22.66], [-4.73, 7.59, 22.63], [-4.81, 7.57, 20.55], [-2.87, 6.68, 20.32], [-4.72, 2.84, 31.27], [-6.61, 3.78, 31.38], [-6.61, 3.79, 29.16], [-4.72, 2.84, 29.18], [-4.72, 2.84, 26.99], [-6.61, 3.78, 27.0], [-6.6, 3.78, 24.84], [-4.71, 2.84, 24.8], [-4.7, 2.84, 22.66], [-6.6, 3.76, 22.63], [-6.52, 3.78, 20.55], [-4.65, 2.88, 20.32]], "largest_force_eV_per_A": 0.057}, "run_times": ["structure search with the learned potential PET-MAD and D3 (156 atoms): 268 s on 16 vCPUs (AMD EPYC).", "r²SCAN+rVV10 relaxation of a slab in our DFT code, 5 runs (60 to 156 atoms): 51 to 330 s each on 16 vCPUs (AMD EPYC).", "r²SCAN+rVV10 single point of a slab in our DFT code, 5 runs (60 to 156 atoms): 46 to 396 s each on 16 vCPUs (AMD EPYC)."]}